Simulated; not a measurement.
{"formula": "AgSbF6", "space_group": "R-3", "property": "refractive index and optical absorption", "method": {"name": "r²SCAN by independent particles, moved to HSE06's gap, without excitons, local fields, phonons or spin–orbit coupling", "program": "dft", "known_error": "In our tests on 54 crystals with direct gaps over 1.2 eV, it missed the refractive index measured below the gap by 3% on average, while Abbe numbers were about a quarter too high, and absorption near the edge was often only half the measured."}, "notes": ["If p, d or f levels of Sb form a band edge, spin–orbit coupling mixes them, which can brighten a weak or forbidden transition, though not one that parity forbids.", "The onsets share the error of HSE06's gap. In our tests on 80 compounds of Cu or Ag, HSE06 missed the measured gap by 0.35 eV on average, and was usually too narrow.", "The remaining notes are on the crystal's structure and ground state.", "r²SCAN puts Cu's and Ag's filled d levels too high, so such a compound's gap is typically 1 to 2 eV too narrow, and can close."], "caution": "Some of these results are doubtful; see the notes after them.", "values": {"refractive_index_at_long_wavelengths": 1.49, "electronic_permittivity": 2.22, "refractive_index_at_589_nm": 1.51, "refractive_index_at_589_nm_by_polarisation": {"across c": 1.5, "along c": 1.52}, "birefringence_at_long_wavelengths": 0.014, "birefringence_at_589_nm": 0.017, "abbe_number": 43, "onset_of_direct_absorption_at_1_per_μm_eV": 4.16, "onset_above_band_gap_eV": 0.36, "onset_of_direct_absorption_at_10_per_μm_eV": 5.25, "direct_absorption_at_589_nm_per_μm": 0, "efficiency_of_an_ideal_solar_cell_0.5_μm_thick_by_direct_absorption_percent": 0.0}, "structure": {"cell": {"a": 5.275, "c": 15.747}, "sites": [["Ag", "3a", 0, 0, 0], ["Sb", "3b", 0, 0, 0.5], ["F", "18f", -0.0118, 0.2867, 0.5701]], "relaxed_in": "r²SCAN", "starting_structure": "a calculated one from the Alexandria database"}, "ground_state": {"method": "r²SCAN", "program": "dft", "energy_above_hull_meV_per_atom": 0, "magnetic_order": "none"}, "notes_on_the_results": {"notes": ["Every transition is moved up by 1.48 eV, which makes the least direct gap 3.81 eV, as in HSE06. That is also its band gap.", "The transition across r²SCAN's least direct gap, at Γ, is forbidden or nearly so: its Kane energy 2|p|²/m is under 0.01 eV. No transition at that point up to 3.0 eV higher has a mean Kane energy of 1 eV.", "Direct absorption that is under 1 per μm, but can still matter in a thick piece, begins at the least direct gap of 3.81 eV.", "The polarisations' onsets lie close together: their spread, from where one reaches 1 per μm to where all do, is 0.08 eV.", "Up to 11 eV, the mean ε₂, smoothed by 0.1 eV, has peaks of 1.1 at 5.6 eV and 0.97 at 9.3 eV.", "Spin–orbit coupling, which is left out, narrows the least direct gap by 0.10 eV, and may move the onsets by as much."]}, "run_times": {"this_property": ["HSE06 single point with band energies (8 atoms, 81 k-points, bands at 3 k-points): 14 s on 16 vCPUs (Intel Xeon).", "r²SCAN single point with independent-particle optics (8 atoms, 162 k-points, 81-point k-mesh for the optics, 65 bands, k·p interpolation between the k-points): 14 s on 4 vCPUs (AMD EPYC).", "r²SCAN single point with independent-particle optics (8 atoms, 162 k-points, 1 k-point for the optics, 13 empty bands): 6 s on 4 vCPUs (AMD EPYC).", "Together these used 5.1 vCPU-minutes."]}}